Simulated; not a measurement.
{"formula": "Sr2IrSnN", "space_group": "P4/mmm", "property": "orbital make-up of the electronic states", "method": {"name": "r²SCAN, with Löwdin's projections of the states", "program": "our DFT code", "known_error": "In our tests on 61 crystals, our DFT code and VASP agreed within 0.05 eV on a centre and 1 point on a share nine times in ten, but another choice of orbitals often changes a share by 10 to 60% of itself, and typically moves a centre by 0.1 eV, or by 0.3 for an early metal's d and 0.7 for a metal's p."}, "notes": ["Our DFT code projects the states on free atoms' orbitals, made orthogonal by Löwdin's method, and our own script averages over energy, so counts and shares are approximate.", "A shell's centre is the mean energy of the middle 80% of its filled states, over all its element's atoms, and its marks are the means around their 10% and 90% points. Its count includes its share of the bonds, so a formally empty shell has one too.", "What a shell has below the lowest energy that is counted, as in the 2s bands of N, O and F, is left out, so its count can be short.", "Energies are from the Fermi level, and states are counted down to −12 eV, or −17 for Sn 5s. A shell may have gaps between its marks, so its centre is a mean and needn't be a level. Weight in a distant band can pull a mark far out, and the centre too.", "Densities of states are of both spins, and are converged to about 5%, except beside narrow peaks and in dips. Those at the Fermi level are averaged over about 0.1 eV, so beside a steep edge they take in its tail.", "The rest of the states lies in shells that aren't named, such as most elements' outer s, or in no orbital, as between the atoms. Most metals' empty p shells aren't projected on, so their neighbours' counts and shares take in part of that weight.", "The empty d shell of Sr is projected on for the shares, and not for the counts.", "The d shell of Sr is wide enough to take in part of the neighbours' states, so its weight at the Fermi level can be too high.", "These states are calculated without spin–orbit coupling, which would split Ir 5d and Sn 5p."], "values": {"filled_shells": {"Ir 5d": {"electrons_per_atom": 7.6, "centre_eV": -2.67, "lower_mark_eV": -5.9, "upper_mark_eV": -1.1}, "Sn 5s": {"electrons_per_atom": 1.7, "centre_eV": -6.99, "lower_mark_eV": -7.7, "upper_mark_eV": -4.7}, "Sn 5p": {"electrons_per_atom": 3.6, "centre_eV": -1.43, "lower_mark_eV": -3.0, "upper_mark_eV": -0.2}, "N 2p": {"electrons_per_atom": 4.2, "centre_eV": -4.86, "lower_mark_eV": -7.3, "upper_mark_eV": -2.1}}, "states_at_the_fermi_level_per_eV_per_atom": 0.63, "mean_states_per_eV_per_atom_in_ranges_from_the_fermi_level": {"−1.5 to 0 eV": 0.54, "−0.3 to 0 eV": 0.63, "0 to 0.3 eV": 0.46, "0 to 1.5 eV": 0.36}, "shares_at_the_fermi_level_percent": {"Sn 5p": 42, "Ir 5d": 27, "Sr 4d": 16, "N 2p": 7, "Sn 5s": 2, "the rest": 6}, "states_at_the_fermi_level_per_eV_per_atom_of_its_element": {"Sr 4d": 0.25, "Ir 5d": 0.85, "Sn 5s": 0.052, "Sn 5p": 1.34, "N 2p": 0.22}}, "structure": {"cell": {"a": 5.658, "c": 3.742}, "sites": [["Sr", "2e", 0, 0.5, 0.5], ["Ir", "1a", 0, 0, 0], ["Sn", "1c", 0.5, 0.5, 0], ["N", "1b", 0, 0, 0.5]], "relaxed_in": "r²SCAN", "starting_structure": "a calculated one from the Alexandria database"}, "ground_state": {"method": "r²SCAN", "program": "our DFT code", "energy_above_hull_meV_per_atom": 128, "magnetic_order": "none"}, "notes_on_the_results": {"notes": ["Within 1.5 eV of the Fermi level the density of states, per eV and atom and averaged over about 0.1 eV, is highest (0.64) at −0.05 eV. It stays above half of that from −2.58 to +0.78 eV, which reaches beyond those 1.5 eV. Within 1.5 eV of the Fermi level it is lowest (0.26) at +1.10 eV."]}, "run_times": {"this_property": ["Our DFT code, r²SCAN single point with density of states, 2 runs (5 atoms, 490 k-points, 2,592-point k-mesh for the density of states): 30 to 41 s each on 4 vCPUs.", "Of these, the runs added for the analysis of the shells (methods run: r²SCAN) used 2.7 vCPU-minutes.", "Of these, the runs added for the analysis of the Fermi level (methods run: r²SCAN) used 2.0 vCPU-minutes.", "A calculation may also rest on runs that weren't added for it."]}}